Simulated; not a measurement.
{"formula": "HfCoBC", "space_group": "P4/nmm", "property": "plasma frequency and Fermi velocity", "method": {"name": "r²SCAN", "program": "The DFT code and BoltzTraP2 26.3.1", "known_error": "In our tests on 28 metals, its plasma frequencies missed the measured ones by 13% in the median and were mostly too high, most of all in the magnets Fe and FeSn, at 1.7 and 2.6 times the measured."}, "notes": ["BoltzTraP2 interpolated the bands from 3915 irreducible k-points. The sums over the Fermi surface are at 300 K, without spin–orbit coupling. The plasma frequency is Drude's, unscreened. All electrons are taken to have one mean free path λ, which isn't calculated. Correlations that make electrons heavier are left out.", "These are the figures of the magnetic order that is given, and can change much with that order.", "The remaining notes are on the crystal's structure and ground state.", "r²SCAN puts the magnetic metals Cr, Fe and Co too low in energy beside many of their compounds, so one that has been made can seem unstable, most of all where that element is among its competing phases."], "caution": "The crystal's structure or ground state is in some doubt; see the notes after the results.", "values": {"plasma_frequency_eV": 2.99, "rms_fermi_velocity_1e5_m_per_s": 3.92, "resistivity_times_mean_free_path_1e-16_ohm_m2": 23.7, "lowest_plasma_frequency_eV": 2.87, "highest_plasma_frequency_eV": 3.22, "resistivity_times_mean_free_path_along_best_axis_1e-16_ohm_m2": 23.4, "resistivity_times_mean_free_path_along_worst_axis_1e-16_ohm_m2": 23.9, "spin_polarisation_of_current_percent": -1}, "structure": {"origin_choice": 2, "cell": {"a": 3.336, "c": 7.407}, "sites": [["Hf", "2c", 0.25, 0.25, 0.3406], ["Co", "2a", 0.75, 0.25, 0], ["B", "2c", 0.25, 0.25, 0.8473], ["C", "2c", 0.25, 0.25, 0.6367]], "relaxed_in": "r²SCAN", "starting_structure": "a calculated one from the Alexandria database"}, "ground_state": {"method": "r²SCAN", "program": "dft", "energy_above_hull_meV_per_atom": 58, "magnetic_order": "ferromagnetic", "kind_of_order_is_decided_in_this_method": false}, "notes_on_the_results": {"notes": ["The plasma frequency is 2.87 eV in the ab plane and 3.22 along c, with a root mean square of 2.99.", "The resistivity times λ is 23.9 × 10⁻¹⁶ Ω m² in the ab plane and 23.4 along c, with a harmonic mean of 23.7.", "The mean plasma frequency is 2.10 eV for the majority spin and 2.13 eV for the minority spin, which add in squares. In these sums the two spins have 0.08 and 0.15 states per eV and atom, with root-mean-square velocities of 4.59 and 3.49 × 10⁵ m/s. With one relaxation time, the current's spin polarisation is 1%, in favour of the minority spin.", "The remaining notes are on the crystal's structure and ground state.", "The magnetic order is undecided, since the lowest states are too close to rank with confidence. DFT often gives a metal weak moments that the real one lacks, so this one's may not be real."]}, "run_times": {"this_property": ["r²SCAN single point with band energies, 13 runs (8 atoms, 1,152 k-points, spin-polarised): from 11 s (bands at 105 k-points) to 26 s (bands at 979 k-points) on 16 vCPUs (AMD EPYC), summing to 4.2 min.", "BoltzTraP2, band interpolation and Boltzmann transport, 4 runs (8 atoms, 16 bands): from 8 s (105 irreducible k-points) to 24 s (1,470 irreducible k-points) on 4 vCPUs (Intel Xeon), summing to 54 s.", "BoltzTraP2, band interpolation and Boltzmann transport (8 atoms, 16 bands, 3,915 irreducible k-points): 1.7 min on 32 vCPUs (AMD EPYC).", "Together these used 2.1 vCPU-hours."]}}